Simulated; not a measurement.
{"formula": "ScTi5Ga6", "space_group": "C2/m", "property": "magnetic ordering temperature, exchange couplings and magnons", "method": {"name": "r²SCAN linear response, with a classical Monte Carlo", "program": "The DFT code and UppASD 6.0.2"}, "notes": ["The spins are turned slightly, with all the electrons free to relax, and the energy is mapped on E = −Σ J e·e over pairs of unit vectors, so a positive J favours parallel spins.", "The model leaves out anisotropy, which can hold a collinear order against a small gain.", "The Curie–Weiss temperature is much rougher than an ordering temperature, and can have the wrong sign where couplings compete.", "A coupling's neighbours are the number of such pairs that an atom of its first site has, on average.", "An element's sites are numbered as they come in the structure.", "The remaining notes are on the crystal's structure and ground state.", "r²SCAN can give a metal moments that are too large, or that the real one lacks, and can choose the wrong order."], "caution": "Some of these results are doubtful; see the notes after them.", "structure": {"cell": {"a": 13.853, "b": 5.666, "c": 4.885, "beta": 90.41}, "sites": [["Sc", "2a", 0, 0, 0], ["Ti", "2b", 0, 0.5, 0], ["Ti", "4i", 0.1676, 0, 0.6597], ["Ti", "4i", 0.3336, 0, 0.3336], ["Ga", "4h", 0, 0.2578, 0.5], ["Ga", "8j", 0.1694, 0.2539, 0.1651]], "relaxed_in": "r²SCAN", "starting_structure": "a calculated one from the Alexandria database"}, "values": {"curie_temperature_K": null, "mean_field_temperature_K": null, "curie_weiss_temperature_K": 144, "model_keeps_the_order": false, "magnon_bandwidth_meV": null, "mean_spins_with_what_they_induce_μB": {"Sc": 0.44, "Ti1": 0.49, "Ti2": 0.6}, "chief_couplings": [{"pair": "Sc–Ti1", "distance_Å": 2.83, "neighbours": 2, "J_meV": 28.4}, {"pair": "Sc–Ti2", "distance_Å": 2.86, "neighbours": 2, "J_meV": 26.5}, {"pair": "Sc–Ti2", "distance_Å": 3.96, "neighbours": 2, "J_meV": -1.4}, {"pair": "Ti2–Ti2", "distance_Å": 3.97, "neighbours": 2, "J_meV": 3.1}, {"pair": "Ti2–Ti2", "distance_Å": 5.67, "neighbours": 2, "J_meV": -4.3}, {"pair": "Ti1–Ti2", "distance_Å": 4.03, "neighbours": 4, "J_meV": -1.8}, {"pair": "Ti1–Ti2", "distance_Å": 4.87, "neighbours": 4, "J_meV": 2.2}, {"pair": "Ti1–Ti2", "distance_Å": 5.64, "neighbours": 2, "J_meV": -7.3}]}, "ground_state": {"method": "r²SCAN", "program": "dft", "energy_above_hull_meV_per_atom": 29, "magnetic_order": "ferromagnetic", "kind_of_order_is_decided_in_this_method": false}, "notes_on_the_results": {"notes": ["In this calculation it is a metal. The moment on Ti3 (0.24 μB) counts as induced, and not as a spin. Induced moments are by Hirshfeld's partitioning.", "All of one atom's couplings add up to: Sc +96.3, Ti1 +48.9, Ti2 +19.2 meV. The model fades them out between 12 and 24 Å, and each sum is of the faded ones, though the chief couplings are given whole.", "Cooled in UppASD, the model ends in a spiral with a period of about 13 Å, 4.3 meV per spin below this order. That gain is 15.8% of the cooled state's energy. In that state the Sc–Ti1 pairs at 2.83 Å that are parallel in this order have a mean cosine of +0.76, and the Ti1–Ti2 pairs at 5.64 Å that are parallel in this order have a mean cosine of −0.94.", "In a classical Monte Carlo (UppASD) the cooled state orders at 69 K, against 267 K in mean field. Since that state isn't the collinear order that was calculated, neither of its temperatures is given as a value. Couplings from small turns may not hold so far from the calculated order, so they suggest only that turning some spins would lower it. Moments this small change their size as they turn, which the model leaves out, so the temperatures may be wrong by a factor of two or more.", "The response is on a k-mesh of 480 points, with a smearing of 0.1 eV.", "A metal's distant couplings converge slowly. In our test on 142 metals of up to 16 atoms, by the force theorem, a k-mesh 1.5 times as fine, with the couplings faded out by 36 Å, changed the mean-field temperature by a median 1%. It changed those stiffnesses and magnon speeds that we would give as values by a median 3%, and one in ten by over 14%, and it reversed the order's stability against small turns in 9 of the metals.", "The remaining notes are on the crystal's structure and ground state.", "The magnetic order is undecided, since the lowest states are too close to rank with confidence."]}, "run_times": {"this_property": ["r²SCAN single point (12 atoms, 72 k-points, spin-polarised, light settings): 20 s on 4 vCPUs (AMD EPYC).", "r²SCAN single point with exchange couplings (12 atoms, 480 k-points, spin-polarised): 31 min on 16 vCPUs (Intel Xeon).", "UppASD, classical Heisenberg Monte Carlo temperature scan with the model's ground state (4 spins and 2,404 couplings per cell, supercells of some thousands of spins): 5.7 min on 4 vCPUs (AMD EPYC).", "Together these used 8.6 vCPU-hours."]}}